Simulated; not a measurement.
{"formula": "La6Ga2N", "space_group": "C2/m", "property": "relaxed structure and formation energy", "method": {"name": "r²SCAN", "program": "dft", "known_error": "On alloys and other crystals with few anions or none in our tests, it missed measured formation enthalpies by 0.05 eV per atom and volumes by 1.5% on average. Its competing phases and elements may have used any of our builds. Put on one zero, their energies agreed within 0.13 meV per atom in nine of ten, but about one magnetic run in fifty ended in another state."}, "notes": ["The hull is built from a list of measured and predicted phases of these elements, in the same method. Most of those were relaxed by a learned potential and then loosely by DFT, which in a few left the potential's cell as it was.", "The states at the Fermi level are averaged over about 0.1 eV.", "A label such as La1 counts that element's sites, in the structure's order.", "The formation energy is relative to double hcp La, α-Ga and N₂ molecules.", "Our list of phases has no other structure of this formula, so none was compared."], "structure": {"cell": {"a": 12.353, "b": 7.15, "c": 7.134, "beta": 125.19}, "sites": [["La", "4i", 0.2444, 0, 0.2927], ["La", "8j", 0.0261, 0.2459, 0.7813], ["Ga", "4i", 0.2503, 0, 0.7535], ["N", "2a", 0, 0, 0]], "relaxed_in": "r²SCAN", "before_relaxation": {"source": "a calculated one from the Alexandria database", "space_group": "C2/m", "cell": {"a": 12.347, "b": 7.155, "c": 7.126, "beta": 125.14}, "sites": [["La", "4i", 0.2444, 0, 0.2884], ["La", "8j", 0.0228, 0.2451, 0.7774], ["Ga", "4i", 0.2503, 0, 0.754], ["N", "2a", 0, 0, 0]]}}, "values": {"formation_energy_eV_per_atom": -0.599, "energy_above_hull_meV_per_atom": 101, "cohesive_energy_eV_per_atom": 4.38, "band_gap_eV": 0.0, "states_at_fermi_level_per_eV_per_atom": 0.59, "unenhanced_sommerfeld_coefficient_mJ_per_K2_per_mol_of_atoms": 1.4, "density_g_per_cm3": 6.37, "volume_Å3_per_atom": 28.61, "magnetic_order": "none", "dimensions_of_bonding": 3, "is_polar": false, "nearest_neighbours_Å": {"La–N": 2.49, "La–Ga": 3.25}, "neighbours": {"La1": "1 N at 2.49 Å, 4 Ga (1 at 3.25, 2 at 3.59 and 1 at 3.89 Å) and 8 La at 3.51 to 3.68 Å", "La2": "1 N at 2.49 Å, 4 Ga at 3.37 to 3.78 Å and 8 La at 3.51 to 3.68 Å", "Ga": "12 La at 3.25 to 3.89 Å", "N": "6 La at 2.49 Å [NLa₆ octahedron]"}, "lowest_mixture_of_other_formulas": [{"formula": "La3GaN", "space_group": "Pm-3m", "share_of_atoms": 0.556, "formation_energy_eV_per_atom": -0.955, "structure_is_by_analogy": true}, {"formula": "La3Ga", "space_group": "P2_1/c", "share_of_atoms": 0.444, "formation_energy_eV_per_atom": -0.38, "structure_is_from": "our own calculations"}], "energy_above_that_mixture_meV_per_atom": 101}, "notes_on_the_results": {"notes": ["DFT reaches this structure both by itself and after a learned potential has taken the relaxation's first steps. No distortion of lower symmetry was looked for, except any that an order of spins or orbitals brings, so the crystal may be unstable against one.", "No lower state came from starting with parallel spins. The first, coarse run had moments, which died in the relaxation."]}, "run_times": {"relaxation_and_ground_state": ["The learned potential PET-MAD, first guess at the structure, which DFT may not use (9 atoms): 13 s on 4 vCPUs (AMD EPYC).", "r²SCAN single point, 3 runs (9 atoms): from 12 s (5×5×5 k-mesh, light settings) to 43 s (48 k-points, spin-polarised) on 4 vCPUs (Intel Xeon), summing to 89 s.", "r²SCAN single point, 3 runs (9 atoms): from 9 s (7×7×7 k-mesh) to 18 s (5×5×5 k-mesh, spin-polarised, light settings) on 16 vCPUs, summing to 36 s.", "r²SCAN relaxation, 3 runs (9 atoms): from 7 s (4×4×4 k-mesh, 2 steps) to 93 s (144 k-points, spin-polarised, 10 steps) on 16 vCPUs (Intel Xeon), summing to 2.6 min.", "r²SCAN single point with band energies (9 atoms, 192 k-points, bands at 239 k-points): 28 s on 16 vCPUs (Intel Xeon).", "Together these used 66 vCPU-minutes."]}}